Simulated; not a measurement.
{"formula": "LaSn2", "space_group": "Cmmm", "property": "surface energy and work function", "of": {"face": "(0 0 1)", "termination": "half a plane of La2Sn, with 3 Sn at 2.33 Å beneath it as cut"}, "method": {"name": "r²SCAN on a slab", "program": "dft", "known_error": "In our r²SCAN tests, work functions were 0.2 eV too low on average and up to 0.7 (37 faces of 16 crystals), and five elements' mean surface energies within 21% of measurement; compounds' are untested."}, "notes": ["The surface stress is rough: in our test on one face of a metal, it went from 0.8 to 1.9 N/m with the mesh and the thickness.", "The cut leaves half of one plane on each side, and a face that ends in a whole plane can have very different values.", "The cut breaks 20.9 La–Sn (3.35 to 3.64 Å) and 5.2 Sn–Sn (3.25 Å) bonds per nm², for the two new faces together.", "The slab is bare and stoichiometric. A learned potential (PET-OMat) chose its cut and starting positions, from which r²SCAN relaxed it, with its middle held. A reconstruction may have been missed, and no other thickness was tried.", "The values leave out spin–orbit coupling."], "values": {"surface_energy_J_per_m2": 1.0, "work_function_eV": 2.77, "tensile_surface_stress_averaged_over_directions_N_per_m": 0.5, "outer_atoms_move_out_from_slab_middle_A": {"La": -0.22, "Sn": -0.09}}, "structure": {"cell": {"a": 4.518, "b": 16.908, "c": 4.665}, "sites": [["La", "4i", 0, 0.3575, 0], ["Sn", "2a", 0, 0, 0], ["Sn", "2c", 0.5, 0, 0.5], ["Sn", "4j", 0, 0.1919, 0.5]], "relaxed_in": "r²SCAN", "starting_structure": "a calculated one from the Materials Project", "slab": {"atoms": 36, "thickness_A": 14.0, "surface_cell": {"a": 4.52, "b": 16.91, "gamma": 90.0}}}, "ground_state": {"method": "r²SCAN", "program": "dft", "energy_above_hull_meV_per_atom": 15, "magnetic_order": "none"}, "notes_on_the_results": {"notes": ["Another cut of this face gives 1.03 J/m², as the mean of its two sides.", "Another cut of this face gives 1.0 J/m²."]}, "run_times": {"this_property": ["The learned potential PET-OMat, first guess at the structure, which DFT may not use (6 atoms): 9 s on 4 vCPUs (AMD EPYC).", "The learned potential PET-OMat, screening and relaxations of candidate slabs, 3 runs (at most 112 atoms): from 40 s (1 face) to 3.0 min (14 faces) on 16 vCPUs (Intel Xeon), summing to 4.4 min.", "r²SCAN relaxation in a fixed cell, 6 runs (cell with vacuum): from 19 s (12 atoms, 64 k-points, 6 steps) to 2.6 min (36 atoms, 24 k-points, 12 steps) on 16 vCPUs (AMD EPYC), summing to 9.5 min.", "r²SCAN single point, 11 runs: from 17 s (12 atoms, 144 k-points, cell with vacuum) to 97 s (48 atoms, 48 k-points, cell with vacuum) on 16 vCPUs (AMD EPYC), summing to 8.8 min.", "Together these used 6.1 vCPU-hours.", "These runs were for 6 cuts of its faces together."]}}